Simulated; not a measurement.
{"formula": "C2H6BaN4O5", "space_group": "P2_1/c", "property": "orbital make-up of the electronic states", "method": {"name": "r²SCAN+rVV10, with Löwdin's projections of the states", "program": "our DFT code", "known_error": "In our tests on 61 crystals, our DFT code and VASP agreed within 0.05 eV on a centre and 1 point on a share nine times in ten, but another choice of orbitals often changes a share by 10 to 60% of itself, and typically moves a centre by 0.1 eV, or by 0.3 for an early metal's d and 0.7 for a metal's p."}, "notes": ["Our DFT code projects the states on free atoms' orbitals, made orthogonal by Löwdin's method, and our own script averages over energy, so counts and shares are approximate.", "A shell's centre is the mean energy of the middle 80% of its filled states, over all its element's atoms, and its marks are the means around their 10% and 90% points. Its count includes its share of the bonds, so a formally empty shell has one too.", "Energies are from the valence-band top, and states are counted down to −12 eV, or −17 for Ba 5p. A shell may have gaps between its marks, so its centre is a mean and needn't be a level. Weight in a distant band can pull a mark far out, and the centre too.", "The shares of the highest filled and the lowest empty state are means over any states that are degenerate with them. Those within 0.3 eV can differ, since a flatter band nearby can outweigh that state.", "The rest of the states lies in shells that aren't named, such as most elements' outer s, or in no orbital, as between the atoms. Most metals' empty p shells aren't projected on, so their neighbours' counts and shares take in part of that weight.", "The empty d shell of Ba is projected on for the shares, and not for the counts.", "The d shell of Ba is wide enough to take in part of the neighbours' states, so its weight in the filled states can be too high.", "These states are calculated without spin–orbit coupling, which would split Ba 5p.", "The remaining notes are on the crystal's structure and ground state.", "The gap in r²SCAN+rVV10 is typically 20 to 30% too narrow, by our tests."], "caution": "Some of these results are doubtful; see the notes after them.", "values": {"filled_shells": {"Ba 5p": {"electrons_per_atom": 6.0, "centre_eV": -9.58, "lower_mark_eV": -9.9, "upper_mark_eV": -8.1}, "C 2p": {"electrons_per_atom": 2.2, "centre_eV": -5.43, "lower_mark_eV": -10.4, "upper_mark_eV": -0.4}, "O 2p": {"electrons_per_atom": 4.9, "centre_eV": -3.0, "lower_mark_eV": -6.9, "upper_mark_eV": -0.5}, "N 2p": {"electrons_per_atom": 3.4, "centre_eV": -3.02, "lower_mark_eV": -9.1, "upper_mark_eV": -0.4}, "H 1s": {"electrons_per_atom": 0.4, "centre_eV": -6.39, "lower_mark_eV": -7.1, "upper_mark_eV": -3.7}}, "shares_within_0.3_eV_of_the_valence_band_top_percent": {"O 2p": 55, "N 2p": 29, "C 2p": 10, "Ba 5d": 2, "the rest": 4}, "shares_within_0.3_eV_of_the_conduction_band_bottom_percent": {"C 2p": 38, "N 2p": 32, "O 2p": 22, "Ba 5d": 3, "H 1s": 1, "the rest": 4}, "shares_of_the_highest_filled_state_percent": {"O 2p": 55, "N 2p": 28, "C 2p": 13, "Ba 5d": 1, "the rest": 3}, "shares_of_the_lowest_empty_state_percent": {"C 2p": 38, "N 2p": 32, "O 2p": 22, "Ba 5d": 3, "H 1s": 1, "the rest": 4}}, "structure": {"cell": {"a": 6.457, "b": 11.475, "c": 10.033, "beta": 90.98}, "sites": [["Ba", "4e", 0.0888, 0.1905, 0.0801], ["C", "4e", 0.1283, 0.5995, 0.6932], ["C", "4e", 0.1871, 0.9567, 0.3214], ["O", "4e", 0.0322, 0.6944, 0.6966], ["O", "4e", 0.1769, 0.5475, 0.5866], ["O", "4e", 0.251, 0.5787, 0.2932], ["O", "4e", 0.4084, 0.1204, 0.9079], ["O", "4e", 0.4747, 0.2465, 0.6837], ["N", "4e", 0.1995, 0.5994, 0.9384], ["N", "4e", 0.2227, 0.0705, 0.3357], ["N", "4e", 0.244, 0.5163, 0.0268], ["N", "4e", 0.2561, 0.0853, 0.466], ["H", "4e", 0.2479, 0.557, 0.1974], ["H", "4e", 0.3043, 0.5086, 0.3388], ["H", "4e", 0.4288, 0.1709, 0.8295], ["H", "4e", 0.4306, 0.6862, 0.3017], ["H", "4e", 0.4564, 0.6987, 0.8819], ["H", "4e", 0.4522, 0.5936, 0.5689]], "relaxed_in": "r²SCAN+rVV10", "starting_structure": "a measured one from the Crystallography Open Database"}, "ground_state": {"method": "r²SCAN+rVV10", "program": "our DFT code", "energy_above_hull_meV_per_atom": 157, "magnetic_order": "none"}, "notes_on_the_results": {"notes": ["What a shell has below the lowest energy that is counted, as in the 2s bands of N, O and F, is left out, so its count can be short. That limit may run through a band here, so the marks and centres of C 2p may depend on it.", "The highest energy at which Ba 5p holds most of the states is −9.18 eV, and the next band begins 1.35 eV above that."]}, "run_times": {"this_property": ["Our DFT code, r²SCAN+rVV10 single point with density of states, 2 runs (72 atoms, 36 k-points, 270-point k-mesh for the density of states): 2.3 to 2.4 min each on 16 vCPUs (AMD EPYC).", "Of these, the runs added for the analysis of the shells (methods run: r²SCAN+rVV10) used 37 vCPU-minutes.", "Of these, the runs added for the analysis of the band edges (methods run: r²SCAN+rVV10) used 38 vCPU-minutes.", "A calculation may also rest on runs that weren't added for it."]}}